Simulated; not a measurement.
{"formula": "KZnNpO5", "space_group": "C2/c", "property": "Mössbauer parameters", "of": {"nucleus": "237Np"}, "method": {"name": "r²SCAN", "program": "dft", "known_error": "In our tests its isomer shifts missed 6 measured ones by 6 mm/s on average, of a range of 92."}, "notes": ["The parameters are for atoms at rest. They are calculated with harder PAW data than usual. Velocities are for the γ ray of 59.54 keV. The coupling is eQVzz, for the ground level's tabulated quadrupole moment Q of +3886 mb (Stone, IAEA, INDC(NDS)-0833, 2021).", "The isomer shift is against NpAl₂, from the density at the nucleus by a straight line that is fitted to the measured shifts of 6 sites. So few sites, of which only one is in a metal, make the known error itself unsure. The one of Np(VI) was missed by 16 mm/s when it was left out of the fit. We haven't compared this nucleus's calculated couplings with measured ones.", "Spin–orbit coupling is left out, which can move the gradients at and beside Np. In our tests it moved some heavy elements' by next to nothing, and Bi's in Bi₂Se₃ by over half.", "The remaining notes are on the crystal's structure and ground state.", "Where empty 5f levels set the gap, that in r²SCAN can be far narrower than a hybrid functional's, and we haven't tested it against measurement.", "With spin–orbit coupling a gap in r²SCAN is usually too narrow, so it needn't be nearer the real one than the gap without."], "structure": {"cell": {"a": 7.331, "b": 9.587, "c": 8.046, "beta": 116.42}, "sites": [["K", "4e", 0, 0.3315, 0.25], ["Zn", "4e", 0, 0.6929, 0.25], ["Np", "4a", 0, 0, 0], ["O", "4e", 0, 0.0614, 0.25], ["O", "8f", 0.0861, 0.1902, 0.5995], ["O", "8f", 0.2165, 0.4368, 0.9017]], "relaxed_in": "r²SCAN", "starting_structure": "a calculated one from the Alexandria database"}, "values": {"sites": {"Np": {"isomer_shift_mm_per_s": -81, "quadrupole_coupling_mm_per_s": -61.82, "Vzz_1e21_V_per_m2": -31.6, "asymmetry": 0.16, "Vzz_axis": "towards a neighbouring O"}}}, "ground_state": {"method": "r²SCAN", "program": "dft", "energy_above_hull_meV_per_atom": 101, "magnetic_order": "none"}, "run_times": {"this_property": ["r²SCAN single point with electric field gradients (16 atoms, 180 k-points, 800 eV cutoff): 30 s on 16 vCPUs (Intel Xeon)."]}}